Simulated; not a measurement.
{"material": "amorphous SrTiO₃", "defect": "W in place of Ti", "method": "These results are calculated by density functional theory, in the hybrid HSE06 unless a key names another functional. The film is modelled by 6 periodic cells, with no surface, which were chosen from 8 for a low energy and a wide gap. First the learned potential PET-MAD-S 1.6 quenched them from the melt at about 60 K/ps, with springs to keep hot anions from pairing. r²SCAN then aged each by keeping whichever of over 100 local disturbances lowered it, and r²SCAN+rVV10 relaxed it to zero stress. Plain r²SCAN then relaxed its atoms once more. Each site is a random Ti atom of a cell. The film only relaxes about the defect, and isn't melted or annealed with it, so an impurity that was there during growth may be bonded otherwise. Our plane-wave PAW DFT code relaxed each charge at fixed volume and spin, first in r²SCAN (500 eV) from distorted starts and from the neighbouring charges' structures, and then in HSE06 (450 eV) from the best of those, at Γ. Spin–orbit coupling and zero-point motion are left out. Charged cells have Kumagai and Oba's correction, and vertical levels that of Gake et al., both in our own code, with the film's dielectric constants from perturbation theory in r²SCAN, at Γ in one to three of its cells.", "known_error": "In our tests, mostly on vacancies, H and main-group guests in oxides and nitrides, a site's thermodynamic level in HSE06 moved by 0.05 eV in VASP at the same structures (root mean square), by 0.2 in a cell four times as large, and by 0.2 with 60% more starts, which moved a mean of six sites by 0.1. Most hardly moved, and a few by 1 eV or more. Those starts moved HSE06's vertical levels by 0.4 eV, and formation energies in both HSE06 and r²SCAN by 0.2, apart from two sites in Si₃N₄. Where we compared them, HSE06's gaps of such cells lay from about 1.5 eV under measured ones (SiO₂ and AlN) to about 1 over (Nb₂O₅), so whether a level near an edge is in a real film's gap isn't settled.", "check_against_measurements": "In HSE06, eleven vertical levels in amorphous oxides were 0.9 eV from measured absorption, photoemission and detrapping energies (root mean square), which misses our bar of 0.6, though an absorption also has the attraction that these leave out. The error in a change was 1.2 eV, against 2.1 for predicting none. HSE06's thermodynamic levels in two silicate glasses failed against redox potentials in melts: under 80% of pairs were in order, and changes were worse than predicting none. A melt compensates each charge and these cells don't, and the errors follow the defect's charge, by about 1 eV for each unit.", "definitions": "A level is the Fermi level at which two relaxed charges are equal in energy, whatever barrier lies between them. A vertical level keeps the atoms of its first charge, and has no attraction between electron and hole. Each method's edges are its own highest filled and lowest empty levels of the same cell with nothing added. They can be tail states, and they and the film's own traps can lie on the miscoordinated atoms that a fast quench leaves. U is the level at which a charge gains an electron less that at which it loses one. It is given only at sites where every carrier is on or beside the defect, and the spin on the W changes in both steps with no bond between anions made or broken, so its mean needn't be the difference of the mean levels. A carrier counts as spread if under about half of it lies in a sphere of 15 atoms' volume. So small a cell can't hold a shallow, hydrogen-like state. A state with no unpaired electron is spin-restricted. Each method has its own state of each charge, which is the lowest that it found, except that one with a spread carrier has to be 0.7 eV lower to count, and one with a carrier trapped elsewhere 0.5 eV. Charges that weren't tried can be lower, as the film itself can trap further carriers. A bond is any contact within 0.45 Å of the covalent radii's sum that no third atom bridges at over 80°. Formation energies have the Fermi level at the method's own valence edge, and exchange atoms with bcc W and ω-Ti. They leave out what the glass itself gained, where undoing the defect shows a gain. If the W held all the change, its formal valence would be the charge plus 4. An atom's spin or share is that in its Voronoi cell.", "charges_tried": ["+2", "+1", "0", "−1"], "site": "5 of 6", "place_angstrom": [1.34, 9.54, 3.39], "bonds_of_the_Ti_that_was_there_in_r2scan": "O at 1.72, O at 1.93, O at 1.98, O at 2.01, O at 2.02 Å", "the_host_cells_atoms_by_number_of_bonds_in_r2scan": {"O": {"3": 14, "4": 40, "5": 9}, "Sr": {"4": 1, "6": 6, "7": 7, "8": 6, "9": 1}, "Ti": {"4": 6, "5": 13, "6": 2}}, "structure_before_relaxing_made_from_the_r2scan_host": {"lattice_angstrom": [[11.443, -0.013, 0.258], [-0.013, 11.755, 0.072], [0.257, 0.072, 11.609]], "positions_angstrom": {"O1": [4.34, 10.7, 6.06], "O2": [10.45, 4.38, 7.24], "O3": [7.35, 6.31, 5.52], "O4": [7.65, 3.07, 11.07], "O5": [8.43, 11.63, 3.08], "O6": [7.94, 4.73, 8.48], "O7": [0.7, 8.06, 2.17], "O8": [5.87, 0.9, 9.44], "O9": [1.6, 5.86, 6.23], "O10": [5.64, 9.7, 1.68], "O11": [1.73, 10.76, 7.33], "O12": [8.86, 8.79, 3.14], "O13": [4.1, 3.38, 1.82], "O14": [6.1, 6.74, 1.42], "O15": [4.25, 10.27, 8.9], "O16": [2.01, 8.02, 4.52], "O17": [1.62, 9.99, 0.01], "O18": [11.07, 3.3, 2.22], "O19": [4.12, 8.38, 11.64], "O20": [3.61, 1.68, 7.8], "O21": [8.29, 1.1, 8.62], "O22": [6.29, 0.63, 0.4], "O23": [1.92, 2.21, 3.44], "O24": [10.92, 5.05, 10.88], "O25": [8.32, 4.06, 1.99], "O26": [9.1, 7.48, 9.55], "O27": [6.93, 8.7, 7.88], "O28": [6.78, 1.25, 5.83], "O29": [1.42, 7.29, 11.26], "O30": [10.83, 2.08, 9.35], "O31": [1.5, 4.2, 8.92], "O32": [3.28, 1.31, 10.6], "O33": [2.77, 9.96, 2.52], "O34": [6.41, 3.87, 4.33], "O35": [11.38, 11.18, 10.35], "O36": [10.83, 11.77, 7.63], "O37": [3.12, 6.99, 1.96], "O38": [9.72, 2.62, 4.62], "O39": [10.05, 9.52, 0.48], "O40": [3.29, 8.16, 7.22], "O41": [9.75, 6.94, 1.4], "O42": [9.05, 0.6, 10.99], "O43": [6.82, 9.38, 10.59], "O44": [9.16, 10.25, 9.05], "O45": [3.76, 3.14, 5.32], "O46": [4.75, 3.79, 9.49], "O47": [4.45, 5.95, 5.08], "O48": [1.23, 6.91, 8.7], "O49": [-0.01, 8.61, 6.85], "O50": [5.95, 3.65, 6.85], "O51": [1.03, 10.86, 4.77], "O52": [1.07, 2.55, 6.78], "O53": [9.89, 10.51, 5.44], "O54": [0.07, 0.87, 0.72], "O55": [2.14, 4.75, 11.5], "O56": [11.34, 10.33, 2.57], "O57": [6.95, 10.01, 5.02], "O58": [4.85, 1.55, 3.76], "O59": [4.7, 8.03, 3.62], "O60": [6.16, 5.99, 10.2], "O61": [2.41, 4.99, 3.53], "O62": [5.42, 6.05, 7.55], "O63": [10.15, 5.37, 3.9], "Sr64": [5.04, 10.84, 3.7], "Sr65": [5.62, 8.16, 5.9], "Sr66": [10.92, 0.76, 3.5], "Sr67": [7.92, 6.43, 3.09], "Sr68": [4.25, 5.22, 0.27], "Sr69": [1.53, 0.77, 8.87], "Sr70": [3.31, 4.34, 7.3], "Sr71": [9.17, 6.46, 7.28], "Sr72": [0.46, 4.13, 4.95], "Sr73": [6.42, 2.5, 1.97], "Sr74": [8.48, 2.77, 6.85], "Sr75": [2.6, 0.95, 5.59], "Sr76": [4.97, 7.93, 9.34], "Sr77": [6.53, 11.28, 7.51], "Sr78": [7.78, 10.48, 0.9], "Sr79": [8.44, 5.74, 11.17], "Sr80": [11.22, 8.72, 9.87], "Sr81": [4.69, 10.92, 11.26], "Sr82": [1.95, 2.4, 0.84], "Sr83": [0.48, 5.67, 1.74], "Sr84": [10.16, 2.73, 11.69], "Ti85": [7.4, 1.41, 10.54], "Ti86": [1.54, 7.42, 6.98], "Ti87": [4.41, 1.97, 9.35], "Ti88": [3.33, 3.31, 3.5], "Ti89": [9.64, 3.79, 3.23], "Ti90": [9.81, 0.26, 9.21], "Ti91": [7.98, 8.91, 9.33], "Ti92": [11.54, 3.4, 8.27], "Ti93": [11.37, 10.42, 6.56], "Ti94": [3.36, 10.01, 7.39], "Ti95": [6.2, 4.89, 8.77], "Ti96": [5.63, 2.43, 5.22], "Ti97": [8.51, 10.29, 4.24], "Ti98": [2.12, 8.31, 0.69], "Ti99": [4.94, 8.05, 1.75], "Ti100": [3.2, 6.8, 3.87], "Ti101": [0.03, 10.91, 0.3], "Ti102": [1.11, 5.52, 10.19], "Ti103": [10.31, 8.51, 1.99], "Ti104": [5.98, 5.17, 5.72], "W105": [1.34, 9.54, 3.39]}}, "gap_in_hse06_ev": 4.97, "gap_in_r2scan_ev": 3.64, "levels": [{"charges": "+2/+1", "above_valence_edge_in_hse06_ev": 3.28, "below_conduction_edge_in_hse06_ev": 1.69, "above_valence_edge_in_r2scan_ev": 2.67}, {"charges": "+1/0", "above_valence_edge_in_hse06_ev": 3.83, "below_conduction_edge_in_hse06_ev": 1.14, "above_valence_edge_in_r2scan_ev": 3.04}, {"charges": "0/−1", "above_valence_edge_in_hse06_ev": 4.03, "below_conduction_edge_in_hse06_ev": 0.94, "above_valence_edge_in_r2scan_ev": 3.38}], "vertical_levels": [{"from_charge": "+2", "to_charge": "+1", "above_valence_edge_in_hse06_ev": 4.44, "below_conduction_edge_in_hse06_ev": 0.52}, {"from_charge": "+1", "to_charge": "+2", "above_valence_edge_in_hse06_ev": 1.92, "below_conduction_edge_in_hse06_ev": 3.04}, {"from_charge": "0", "to_charge": "+1", "above_valence_edge_in_hse06_ev": 2.4, "below_conduction_edge_in_hse06_ev": 2.56}, {"from_charge": "−1", "to_charge": "0", "above_valence_edge_in_hse06_ev": 2.74, "below_conduction_edge_in_hse06_ev": 2.23}], "u_by_charge_in_hse06_ev": {"+1": 0.55, "0": 0.2}, "states_in_hse06": [{"charge": "+2", "unpaired_electrons": 0, "lowest_of_the_charges_tried_at_fermi_levels": "below 3.28 eV", "formation_energy_in_r2scan_ev": -1.03, "correction_included_in_hse06_ev": 0.56, "bonds_of_the_added_W": "O at 1.74, O at 1.84, O at 1.85, O at 1.90, O at 2.07, O at 2.41 Å", "unpaired_electrons_tried_in_either_method": [0], "starts": {"HSE06": 1, "r²SCAN": 8}, "largest_force_ev_per_angstrom": 0.008, "relaxed_positions_of_atoms_that_moved_over_0.15_angstrom": {"O1": [4.64, 10.73, 6.2], "O5": [8.5, 11.43, 3.34], "O7": [0.41, 8.06, 2.2], "O9": [1.9, 6.12, 5.92], "O10": [5.47, 9.88, 2.04], "O11": [1.81, 10.89, 7.08], "O12": [8.66, 8.65, 3.0], "O14": [5.76, 6.94, 1.83], "O15": [3.91, 10.33, 9.06], "O16": [1.59, 8.27, 4.53], "O17": [1.36, 9.88, 0.01], "O19": [4.01, 8.48, 11.86], "O27": [6.67, 8.75, 8.1], "O30": [10.95, 1.87, 9.25], "O31": [1.51, 4.02, 8.94], "O33": [2.42, 9.87, 2.45], "O34": [6.45, 4.03, 4.34], "O35": [11.31, 10.99, 10.19], "O36": [10.61, 11.45, 7.41], "O37": [2.85, 7.11, 2.17], "O39": [9.89, 9.46, 0.43], "O40": [3.33, 8.31, 7.19], "O41": [9.59, 6.8, 1.24], "O43": [6.75, 9.31, 10.8], "O44": [8.83, 10.34, 9.01], "O48": [1.53, 6.71, 8.7], "O49": [0.2, 8.6, 7.18], "O51": [1.09, 11.07, 4.58], "O53": [10.51, 9.68, 5.11], "O54": [0.1, 0.8, 0.54], "O56": [11.14, 10.38, 2.55], "O57": [7.43, 9.86, 5.35], "O58": [4.93, 1.72, 3.67], "O59": [4.24, 8.18, 3.93], "Sr64": [5.86, 11.28, 4.04], "Sr66": [10.96, 0.94, 3.37], "Sr67": [7.74, 6.3, 3.1], "Sr68": [4.15, 5.5, 0.52], "Sr69": [1.68, 0.57, 9.02], "Sr73": [6.33, 2.65, 1.79], "Sr76": [4.79, 7.96, 9.48], "Sr77": [6.81, 11.31, 7.52], "Sr78": [7.66, 10.42, 1.04], "Sr79": [8.49, 5.63, 11.01], "Sr80": [11.22, 8.49, 9.96], "Ti86": [1.69, 7.45, 7.09], "Ti91": [7.83, 8.9, 9.45], "Ti92": [11.6, 3.25, 8.22], "Ti93": [11.55, 10.29, 6.58], "Ti94": [3.45, 10.15, 7.39], "Ti96": [5.68, 2.58, 5.16], "Ti97": [8.83, 9.98, 4.29], "Ti99": [4.65, 8.28, 2.11], "Ti100": [2.99, 6.76, 4.15], "Ti101": [-0.16, 10.85, 0.15], "Ti102": [1.2, 5.38, 10.19], "Ti103": [10.08, 8.33, 1.85], "W105": [1.01, 9.62, 3.43]}}, {"charge": "+1", "unpaired_electrons": 1, "carriers": "on or beside the defect", "lowest_of_the_charges_tried_at_fermi_levels": "above 3.28 eV and below 3.83 eV", "formation_energy_in_r2scan_ev": 1.64, "correction_included_in_hse06_ev": 0.19, "bonds_of_the_added_W": "O at 1.73, O at 1.94, O at 1.95, O at 1.98, O at 2.04 Å", "atoms_with_most_spin": [{"atom": "W105", "spin": 0.69}], "other_minima": [{"uncorrected_energy_over_this_in_hse06_ev": 0.17, "unpaired_electrons": 1}], "unpaired_electrons_tried_in_either_method": [1], "starts": {"HSE06": 2, "r²SCAN": 9}, "largest_force_ev_per_angstrom": 0.023, "relaxed_positions_of_atoms_that_moved_over_0.15_angstrom": {"O17": [1.69, 9.98, 0.23], "O33": [2.91, 10.29, 2.86], "O56": [11.34, 10.31, 2.72], "Sr64": [5.3, 11.03, 3.74]}}, {"charge": "0", "unpaired_electrons": 0, "carriers": "on or beside the defect", "lowest_of_the_charges_tried_at_fermi_levels": "above 3.83 eV and below 4.03 eV", "formation_energy_in_r2scan_ev": 4.68, "bonds_of_the_added_W": "O at 1.76, O at 1.94, O at 2.02, O at 2.03, O at 2.10 Å", "other_minima": [{"uncorrected_energy_over_this_in_hse06_ev": 0.04, "unpaired_electrons": 2, "carriers": "some trapped elsewhere in the film"}, {"uncorrected_energy_over_this_in_hse06_ev": 0.26, "unpaired_electrons": 0}], "unpaired_electrons_tried_in_either_method": [0, 2], "starts": {"HSE06": 3, "r²SCAN": 14}, "largest_force_ev_per_angstrom": 0.01, "relaxed_positions_of_atoms_that_moved_over_0.15_angstrom": {"O1": [4.53, 10.67, 6.17], "O7": [0.74, 8.14, 2.31], "O11": [1.8, 10.78, 7.09], "O15": [4.03, 10.27, 8.99], "O17": [1.75, 10.06, 0.39], "O27": [6.84, 8.8, 7.95], "O33": [2.79, 10.47, 3.61], "O35": [11.56, 11.07, 10.39], "O36": [10.85, 11.62, 7.72], "O44": [9.13, 10.24, 9.22], "O48": [1.34, 6.9, 8.8], "O49": [0.06, 8.51, 6.99], "O51": [0.63, 11.26, 4.74], "O53": [9.75, 10.15, 5.68], "O56": [11.27, 10.31, 2.78], "Sr64": [5.24, 11.0, 3.79], "Sr66": [10.79, 0.88, 3.4], "Sr69": [1.6, 0.66, 8.77], "Sr75": [2.57, 0.88, 5.43], "W105": [1.23, 9.66, 3.68]}}, {"charge": "−1", "unpaired_electrons": 1, "carriers": "on or beside the defect", "lowest_of_the_charges_tried_at_fermi_levels": "above 4.03 eV", "formation_energy_in_r2scan_ev": 8.06, "correction_included_in_hse06_ev": 0.03, "bonds_of_the_added_W": "O at 1.77, O at 1.95, O at 1.98, O at 2.05, O at 2.72 Å", "atoms_with_most_spin": [{"atom": "W105", "spin": 0.81}], "other_minima": [{"uncorrected_energy_over_this_in_hse06_ev": 0.14, "unpaired_electrons": 3, "carriers": "some trapped elsewhere in the film"}], "unpaired_electrons_tried_in_either_method": [1, 3], "starts": {"HSE06": 2, "r²SCAN": 13}, "largest_force_ev_per_angstrom": 0.013, "relaxed_positions_of_atoms_that_moved_over_0.15_angstrom": {"O5": [8.51, 11.46, 3.14], "O7": [0.61, 7.9, 2.21], "O12": [8.94, 8.64, 3.24], "O16": [2.13, 8.03, 4.37], "O29": [1.31, 7.18, 11.32], "O33": [2.88, 10.68, 3.07], "O37": [3.22, 6.85, 1.85], "O51": [0.72, 11.24, 4.96], "O53": [9.72, 10.31, 5.67], "O58": [4.92, 1.67, 3.67], "O59": [4.78, 7.94, 3.53], "Sr64": [5.24, 11.0, 3.7], "Ti97": [8.54, 10.14, 4.32], "W105": [1.6, 9.46, 3.1]}}]}